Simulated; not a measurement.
{"formula": "La5In", "space_group": "P-62m", "property": "optical response and colour of a metal", "method": {"name": "r²SCAN", "program": "dft", "known_error": "In our tests on 21 metals, its reflectance near 633 nm missed the measured one by 4 percentage points in the median, but by 19 to 28 in copper, TiN and AuAl₂, and in an earlier test by 38 in VN."}, "notes": ["The spectrum is that of independent particles, without local fields or spin–orbit coupling. The free electrons' damping isn't calculated, but taken as 0.1 eV. The transitions between bands are smeared by 0.1 eV, and their lifetimes, which would smooth peaks and dips, are left out.", "A reflectance is a flat surface's at normal incidence, and the colour is that of its mirror reflection in daylight. They and ε are means over polarisations. The film is free-standing and has that mean ε, and the sunlight is AM1.5G. The sphere is far smaller than the wavelength, and a value for a range is a mean over photon energy.", "r²SCAN misplaces the f levels of La, so the transitions from or to them are unreliable.", "The lowest plasmon is taken as the first energy at which ε₁ rises through zero with an ε₂ under 2, or under 5 if that zero is sharp. The strongest peak of energy loss can lie far higher. Over 8 eV ε₁ often grazes zero, so the plasmon can be many eV wide, and another zero could have counted. Its energy hasn't been tested against measurement."], "caution": "The crystal's structure or ground state is in some doubt; see the notes after the results.", "structure": {"cell": {"a": 6.33, "c": 5.872}, "sites": [["La", "2c", "1/3", "2/3", 0], ["La", "3g", 0.3029, 0, 0.5], ["In", "1a", 0, 0, 0]], "relaxed_in": "r²SCAN", "starting_structure": "a calculated one from the Alexandria database"}, "values": {"unscreened_plasma_energy_of_free_electrons_eV": 2.63, "polarisation_of_plasmon_and_onset": "none, as they are those of the mean ε", "lowest_plasmon_eV": 9.83, "interband_onset_eV": null, "reflectance_percent": {"450 nm": 69, "550 nm": 71, "633 nm": 68, "650 nm": 68}, "permittivity_at_633_nm": {"ε1": -12, "ε2": 26}, "interband_ε2": {"0.5 eV": 116, "0.75 eV": 74, "1 eV": 57, "1.25 eV": 48, "1.5 eV": 36, "2 eV": 25, "3 eV": 9.7, "5 eV": 4.1}, "plasmonic_quality_−ε1/ε2_at_633_nm": 0.48, "colour_CIELAB": {"L*": 87, "a*": -2, "b*": 1, "C*": 2}, "sunlight_absorbed_by_an_opaque_piece_percent": 29, "daylight_through_a_10_nm_film_percent": 18, "width_of_hyperbolic_range_eV": 0.0, "absorption_of_a_small_sphere_in_water_um2_per_um3": {"400 to 700 nm": 13, "700 to 1350 nm": 3.3}, "mean_interband_ε2_from_800_to_2500_nm": 62}, "ground_state": {"method": "r²SCAN", "program": "dft", "energy_above_hull_meV_per_atom": 54, "magnetic_order": "none"}, "notes_on_the_results": {"notes": ["The free electrons' plasma energy is 2.63 eV (2.6 across c and 2.7 along c). With the transitions between bands, the lowest plasmon lies at 9.83 eV, where the mean ε₁ rises through zero and ε₂, with the free electrons' part, is 0.67.", "The mean ε₂ of the transitions between bands is already over 1 at 0.3 eV, the lowest energy that is looked at, so no onset is given. A clear window, in which it stays under 1 just above the plasmon, is looked for only where the plasmon lies under 5 eV.", "The absorption of a small sphere of it in water has no strong, clear peak between 0.5 and 5 eV, but rises to 128 μm² per μm³ by 5 eV. The sphere's plasmon needs ε₁ near −3.5 and a small ε₂.", "The remaining notes are on the crystal's structure and ground state.", "Another structure of this formula, one from Alexandria in space group Cmmm, lies 14 meV per atom below the crystal."]}, "run_times": {"this_property": ["r²SCAN single point with independent-particle optics (6 atoms, 392 k-points, 150 bands, k·p interpolation between the k-points): 2.4 min on 4 vCPUs (Intel Xeon)."]}}